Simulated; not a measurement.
{"material": "HfO2 with Y on 12.5% of the cation sites, Si on 6.25% of the cation sites and compensating vacancies on 3.12% of the O sites, stress-free", "wanted": "its permittivity, stiffness and piezoelectric constants", "series": ["Fluorite oxides with 4 Y on cation sites, 2 Si on cation sites and 2 anion vacancies, in a cell of 32 formula units, stress-free: the host changes", "HfO2 with 4 X on cation sites, 2 Si on cation sites and 2 anion vacancies, in a cell of 32 formula units, stress-free: the element X changes", "HfO2 with 2n Y on cation sites, n Si on cation sites and n anion vacancies, in a cell of 32 formula units, stress-free: the number n changes", "HfO2 with 4 Y on cation sites, 2 X on cation sites and 2 anion vacancies, in a cell of 32 formula units, stress-free: the element X changes"], "method": "Plane-wave PAW DFT in our DFT code, at 0 K, in a neutral periodic cell of 32 formula units, Hf26Y4Si2O62, with a smooth cutoff centred at 570 eV (510 in HSE06). Structures were searched with the learned potential PET-MAD, and relaxed on the forces of r²SCAN+rVV10. The cations are in one fixed quasi-random arrangement. Vacancies and guest anions are on the lowest sites that a search of each stress-free phase found. The search for the tetragonal phase leans against forms in which Hf and Zr lose their eighth bond, so such a form can lie lower. The cell's edges are relaxed and its angles held, but for the monoclinic one. Values in r²SCAN, PBEsol, LDA and HSE06 are each relaxed again in that functional, on its own lattice. Gaps are between the last filled and the first empty level on four k-points that include Γ, after a search for lower electronic states. Optical permittivities and Born charges are by perturbation theory, on k-points that our DFT code refines. The ions' harmonic response, the stiffness and the Berry phases are by finite differences on the k-point (¼, ¼, ¼), and in HSE06 on those four points.", "definitions": "Permittivities are relative and at fixed strain, stiffnesses are at fixed field, and piezoelectric constants are the proper ones. All are those of one domain, with no part from moving walls, hopping defects or a change of phase. Axes 1, 2 and 3 are x, y and z, which lie along or near each cell's a, b and c. In the polar phase a is the long axis, and c points along the polarisation as counted from the fluorite structure. The tetragonal phase has a cell like the fluorite's, and its fourfold axis is that of its largest shift, which is usually a. d33f is along c, with the plane across it clamped. A mean is a third of the trace. The effective polar frequency is that at which one vibration with all the Born charges' strength would give the ions' part of the permittivity. The shifts are means along axis 3, for a field or a strain along it, and linearity is tested only there. Coordinations are Hoppe's effective ones.", "known_errors": ["Mean errors of r²SCAN+rVV10 against measurements at room temperature, with marks that were set beforehand: monoclinic and polar fluorites' static permittivity, 17% on 4 values (mark 25%); bulk yttria-stabilised zirconia's static permittivity, 21% on 4 values (mark 20%) and 44% on 1 change with doping, which misses; doped tetragonal and cubic films' static permittivity, 41% on 6 values (mark 25%), which misses; yttria-stabilised zirconia's optical permittivity, 9% on 1 value (mark 10%).", "For HfO2 and its alloys alone, the sizes were off by these amounts: static permittivity −31 to +145% (8 values).", "For ZrO2 and its alloys alone, the sizes were off by these amounts: static permittivity −11 to +27% (6 values); optical permittivity +9% (1 value).", "Laboratories differ by up to about half on these permittivities. Stiffnesses, piezoelectric constants, strained films and uncompensated vacancies weren't checked against measurements.", "Against denser k-meshes, in one or two doped cells, the semilocal permittivities, stiffnesses and e33 moved by 0.2% at most, and the shears' e by under 2%, but the one k-point splits tetragonal HfO2's two equal principal values by up to 6%.", "In 16 polar cells VASP, along our DFT code's patterns of shifts, differed on average by 2.9% in the ions' part of ε33, 3.7% in e33 and 0.6% in C33.", "In 3 doped hafnias, the standard deviation between two or three quasi-random arrangements was 0 to 2% in the monoclinic phase's mean static permittivity, 1 to 5% in the polar one's, 18 to 39% in the tetragonal one's and 7 to 43% in e33.", "In 5 doped zirconias, the standard deviation between two or three quasi-random arrangements was 0 to 1% in the monoclinic phase's mean static permittivity, 1 to 10% in the polar one's, 2 to 7% in the tetragonal one's and 3 to 32% in e33."], "doubts": ["Some of these results are doubtful; see the notes after them."], "phases": {"polar orthorhombic (Pca2₁)": {"mean_static_permittivity": {"r²SCAN+rVV10": 25.8, "r²SCAN": 30.9, "PBEsol": 27.4, "LDA": 24.6, "HSE06": 30.7}, "static_permittivity_11_22_33": {"r²SCAN+rVV10": [18.8, 25.5, 33.0], "r²SCAN": [20.2, 27.3, 45.2], "PBEsol": [20.2, 27.5, 34.4], "LDA": [19.1, 24.3, 30.4], "HSE06": [20.4, 25.0, 46.6]}, "mean_optical_permittivity": {"r²SCAN+rVV10": 4.46, "r²SCAN": 4.41, "PBEsol": 4.84, "LDA": 4.87, "HSE06": 4.14}, "e33_C_per_m2": {"r²SCAN+rVV10": -1.58, "r²SCAN": -2.37, "PBEsol": -1.66, "LDA": -1.41, "HSE06": -1.41}, "e31_C_per_m2": {"r²SCAN+rVV10": -2.08, "r²SCAN": -2.96, "PBEsol": -2.18, "LDA": -1.42, "HSE06": -2.14}, "e32_C_per_m2": {"r²SCAN+rVV10": -1.7, "r²SCAN": -2.56, "PBEsol": -1.75, "LDA": -1.41, "HSE06": -2.07}, "e15_C_per_m2": {"r²SCAN+rVV10": -0.08, "r²SCAN": -0.05, "PBEsol": -0.04, "LDA": -0.01, "HSE06": -0.08}, "e24_C_per_m2": {"r²SCAN+rVV10": 0.68, "r²SCAN": 0.73, "PBEsol": 0.71, "LDA": 0.77, "HSE06": 0.81}, "d33_pm_per_V": {"r²SCAN+rVV10": -2.7, "r²SCAN": -5.1, "PBEsol": -3.0, "LDA": -2.7, "HSE06": -2.1}, "d31_pm_per_V": {"r²SCAN+rVV10": -6.6, "r²SCAN": -11.6, "PBEsol": -7.4, "LDA": -3.7, "HSE06": -8.3}, "d32_pm_per_V": {"r²SCAN+rVV10": -2.3, "r²SCAN": -3.9, "PBEsol": -2.5, "LDA": -2.2, "HSE06": -3.3}, "d15_pm_per_V": {"r²SCAN+rVV10": -1.3, "r²SCAN": -0.4, "PBEsol": -0.4, "LDA": 0.2, "HSE06": -2.1}, "d24_pm_per_V": {"r²SCAN+rVV10": 10.0, "r²SCAN": 11.6, "PBEsol": 11.1, "LDA": 11.1, "HSE06": 14.0}, "d33f_pm_per_V": {"r²SCAN+rVV10": -4.8, "r²SCAN": -7.99, "PBEsol": -5.36, "LDA": -4.2, "HSE06": -4.34}, "C11_C22_C33_GPa": {"r²SCAN+rVV10": [251, 353, 339], "r²SCAN": [202, 331, 306], "PBEsol": [236, 334, 319], "LDA": [279, 360, 344], "HSE06": [196, 341, 324]}, "C23_C13_C12_GPa": {"r²SCAN+rVV10": [105, 74, 91], "r²SCAN": [86, 51, 69], "PBEsol": [98, 68, 85], "LDA": [111, 84, 104], "HSE06": [99, 54, 76]}, "C44_C55_C66_GPa": {"r²SCAN+rVV10": [68, 53, 90], "r²SCAN": [59, 41, 78], "PBEsol": [63, 50, 85], "LDA": [69, 57, 96], "HSE06": [59, 36, 73]}, "Hill_bulk_and_shear_moduli_GPa": {"r²SCAN+rVV10": [161, 83], "r²SCAN": [134, 72], "PBEsol": [151, 78], "LDA": [172, 86], "HSE06": [140, 69]}, "gap_eV": {"r²SCAN+rVV10": 4.4, "r²SCAN": 4.57, "PBEsol": 3.93, "LDA": 3.91, "HSE06": 5.76}, "lattice_constants_A": {"r²SCAN+rVV10": [5.259, 5.058, 5.093], "r²SCAN": [5.3, 5.073, 5.114], "PBEsol": [5.251, 5.057, 5.091], "LDA": [5.189, 5.014, 5.045], "HSE06": [5.308, 5.076, 5.119]}, "what_explains_them_in_r²SCAN+rVV10": {"volume_per_cation_site_A3": 33.87, "density_g_per_cm3": 9.26, "by_element": {"Y": {"coordination": 6.7, "bond_A": 2.28, "bader_charge_e": 2.26, "mean_born_charge_e": 3.96, "shift_against_O_pm_per_MV_per_cm": 1.72, "shift_against_O_pm_per_percent_of_strain": -2.1}, "Hf": {"coordination": 6.3, "bond_A": 2.115, "bader_charge_e": 2.72, "mean_born_charge_e": 5.12, "shift_against_O_pm_per_MV_per_cm": 1.38, "shift_against_O_pm_per_percent_of_strain": -1.01}, "Si": {"coordination": 4.0, "bond_A": 1.664, "bader_charge_e": 3.3, "mean_born_charge_e": 3.68, "shift_against_O_pm_per_MV_per_cm": 0.41, "shift_against_O_pm_per_percent_of_strain": -1.18}, "O": {"coordination": 3.0, "bond_A": 2.065, "bader_charge_e": -1.39, "mean_born_charge_e": -2.52}}, "largest_shear_stress_that_the_held_shape_leaves_GPa": 2.2, "anions'_mean_polar_shift_A": 0.208, "vacancies'_and_guest_anions'_sites": [{"what": "anion vacancy", "bonded_sites": ["Hf", "Hf", "Si"], "nearest_dopant_A": 2.2, "nearest_vacancy_A": 3.0}, {"what": "anion vacancy", "bonded_sites": ["Hf", "Si", "Si"], "nearest_dopant_A": 2.0, "nearest_vacancy_A": 3.0}], "effective_polar_frequency_per_cm": 262, "ions'_part_of_the_permittivity_33": {"linear": 28.5, "between fields of ±1 MV/cm": 29.1}, "with_the_ions_clamped": {"e33_C_per_m2": 0.43, "C33_GPa": 438}, "ions'_part_of_e33_C_per_m2": {"linear": -2.01, "between strains of ±0.5%": -2.08}}}, "tetragonal (P4₂/nmc)": {"mean_static_permittivity": {"r²SCAN+rVV10": 33.4, "r²SCAN": 31.9, "PBEsol": 29.8, "LDA": 27.9, "HSE06": 28.2}, "static_permittivity's_principal_values": {"r²SCAN+rVV10": [22.5, 36.0, 41.6], "r²SCAN": [22.9, 30.9, 41.9], "PBEsol": [23.5, 28.6, 37.2], "LDA": [22.5, 27.6, 33.6], "HSE06": [21.8, 26.8, 36.0]}, "mean_optical_permittivity": {"r²SCAN+rVV10": 4.51, "r²SCAN": 4.49, "PBEsol": 4.89, "LDA": 4.91, "HSE06": 4.23}, "gap_eV": {"r²SCAN+rVV10": 4.86, "r²SCAN": 4.87, "PBEsol": 4.3, "LDA": 4.29, "HSE06": 6.04}, "lattice_constants_A": {"r²SCAN+rVV10": [5.122, 5.114, 5.085], "r²SCAN": [5.138, 5.129, 5.098], "PBEsol": [5.116, 5.113, 5.082], "LDA": [5.069, 5.066, 5.038], "HSE06": [5.133, 5.128, 5.099]}, "share_of_Hf_and_Zr_with_eight_bonds_of_those_that_vacancies_allow": {"r²SCAN+rVV10": 0.72, "r²SCAN": 0.51, "PBEsol": 0.56, "LDA": 0.67, "HSE06": 0.51}, "no_value": {"r²SCAN+rVV10": "It's unstable against some strain, so nothing that rests on its stiffness is given."}, "what_explains_them_in_r²SCAN+rVV10": {"volume_per_cation_site_A3": 33.3, "density_g_per_cm3": 9.42, "by_element": {"Y": {"coordination": 7.4, "bond_A": 2.303, "bader_charge_e": 2.26, "mean_born_charge_e": 3.92, "shift_against_O_pm_per_MV_per_cm": 0.55}, "Hf": {"coordination": 6.6, "bond_A": 2.133, "bader_charge_e": 2.73, "mean_born_charge_e": 5.18, "shift_against_O_pm_per_MV_per_cm": 1.42}, "Si": {"coordination": 4.0, "bond_A": 1.646, "bader_charge_e": 3.31, "mean_born_charge_e": 3.61, "shift_against_O_pm_per_MV_per_cm": 1.32}, "O": {"coordination": 3.1, "bond_A": 2.082, "bader_charge_e": -1.4, "mean_born_charge_e": -2.54}}, "largest_shear_stress_that_the_held_shape_leaves_GPa": 1.5, "anions'_mean_tetragonal_shift_along_a_b_c_A": [0.16, 0.18, 0.01], "vacancies'_and_guest_anions'_sites": [{"what": "anion vacancy", "bonded_sites": ["Hf", "Hf", "Hf", "Si"], "nearest_dopant_A": 2.1, "nearest_vacancy_A": 6.5}, {"what": "anion vacancy", "bonded_sites": ["Hf", "Hf", "Hf", "Hf"], "nearest_dopant_A": 4.0, "nearest_vacancy_A": 6.5}], "effective_polar_frequency_per_cm": 227, "ions'_part_of_the_permittivity_33": {"linear": 29.4, "between fields of ±1 MV/cm": 31.5}}}, "monoclinic (P2₁/c)": {"mean_static_permittivity": {"r²SCAN+rVV10": 16.3, "r²SCAN": 16.7, "PBEsol": 17.2, "LDA": 16.4, "HSE06": 16.2}, "static_permittivity's_principal_values": {"r²SCAN+rVV10": [14.3, 16.9, 17.8], "r²SCAN": [14.7, 17.1, 18.3], "PBEsol": [15.0, 17.7, 19.0], "LDA": [14.2, 17.0, 18.1], "HSE06": [14.5, 16.5, 17.6]}, "mean_optical_permittivity": {"r²SCAN+rVV10": 4.34, "r²SCAN": 4.3, "PBEsol": 4.68, "LDA": 4.72, "HSE06": 4.04}, "Hill_bulk_and_shear_moduli_GPa": {"r²SCAN+rVV10": [162, 87]}, "gap_eV": {"r²SCAN+rVV10": 4.22, "r²SCAN": 4.26, "PBEsol": 3.75, "LDA": 3.69, "HSE06": 5.38}, "lattice_constants_A": {"r²SCAN+rVV10": [5.268, 5.188, 5.186], "r²SCAN": [5.3, 5.21, 5.19], "PBEsol": [5.276, 5.191, 5.182], "LDA": [5.217, 5.141, 5.143], "HSE06": [5.311, 5.221, 5.185]}, "what_explains_them_in_r²SCAN+rVV10": {"angles_deg": [90.0, 90.0, 100.4], "volume_per_cation_site_A3": 34.85, "density_g_per_cm3": 9.0, "by_element": {"Y": {"coordination": 6.7, "bond_A": 2.265, "bader_charge_e": 2.25, "mean_born_charge_e": 3.89, "shift_against_O_pm_per_MV_per_cm": 0.5}, "Hf": {"coordination": 6.4, "bond_A": 2.115, "bader_charge_e": 2.71, "mean_born_charge_e": 5.04, "shift_against_O_pm_per_MV_per_cm": 0.53}, "Si": {"coordination": 4.3, "bond_A": 1.699, "bader_charge_e": 3.3, "mean_born_charge_e": 3.91, "shift_against_O_pm_per_MV_per_cm": 0.28}, "O": {"coordination": 3.0, "bond_A": 2.071, "bader_charge_e": -1.39, "mean_born_charge_e": -2.49}}, "largest_shear_stress_that_the_held_shape_leaves_GPa": 2.3, "vacancies'_and_guest_anions'_sites": [{"what": "anion vacancy", "bonded_sites": ["Hf", "Hf", "Si"], "nearest_dopant_A": 2.1, "nearest_vacancy_A": 2.8}, {"what": "anion vacancy", "bonded_sites": ["Hf", "Hf", "Si"], "nearest_dopant_A": 2.0, "nearest_vacancy_A": 2.8}], "effective_polar_frequency_per_cm": 345, "ions'_part_of_the_permittivity_33": {"linear": 12.6, "between fields of ±1 MV/cm": 12.6}}}}, "changes": {"from": "HfO2, stress-free", "the polar phase's mean static permittivity": {"r²SCAN+rVV10": 4.9, "r²SCAN": 9.3, "PBEsol": 5.1, "LDA": 3.5, "HSE06": 9.9, "methods_agree_on_the_sign": "yes"}, "the polar phase's e33, in C/m²": {"r²SCAN+rVV10": -0.18, "r²SCAN": -1.1, "PBEsol": -0.32, "LDA": 0.06, "HSE06": -0.11, "methods_agree_on_the_sign": "no"}, "the polar phase's d33 with its plane clamped, in pm/V": {"r²SCAN+rVV10": -1.38, "r²SCAN": -4.89, "PBEsol": -1.94, "LDA": -0.56, "HSE06": -1.23, "methods_agree_on_the_sign": "yes"}, "the tetragonal phase's mean static permittivity": {"r²SCAN+rVV10": -46.2, "r²SCAN": -90.2, "PBEsol": -55.6, "LDA": -28.3, "HSE06": -53.1, "methods_agree_on_the_sign": "yes"}, "the monoclinic phase's mean static permittivity": {"r²SCAN+rVV10": -1.0, "r²SCAN": -0.9, "PBEsol": -1.0, "LDA": -1.1, "HSE06": -0.8, "methods_agree_on_the_sign": "yes"}}, "r²SCAN+rVV10_structure_of_the_polar_phase": {"cell_A": [[10.518, 0.0, 0.0], [0.0, 10.117, 0.0], [0.0, 0.0, 10.186]], "fractional_positions": {"Y": "0.9845 0.9962 0.0004; 0.4956 0.5081 0.5042; 0.5111 0.2579 0.2531; 0.2569 0.4994 0.7497", "Hf": "0.9854 0.9955 0.4974; 0.9981 0.7555 0.7483; 0.0053 0.7625 0.2590; 0.9939 0.4920 0.0049; 0.0134 0.4884 0.4797; 0.0255 0.2475 0.7402; 0.0179 0.2518 0.2456; 0.7676 0.0000 0.7447; 0.7624 0.9993 0.2435; 0.7346 0.7605 0.0051; 0.7234 0.7827 0.4961; 0.7646 0.4885 0.2561; 0.7254 0.2646 0.0010; 0.7355 0.2599 0.4985; 0.4745 0.9919 0.0037; 0.4842 0.9983 0.5112; 0.5141 0.7566 0.2467; 0.4811 0.4946 0.0016; 0.5099 0.2597 0.7584; 0.2631 0.9828 0.7600; 0.2681 0.9885 0.2608; 0.2132 0.7561 0.0053; 0.2278 0.7538 0.5025; 0.2660 0.4937 0.2479; 0.2359 0.2600 0.0015; 0.2517 0.2522 0.4986", "Si": "0.8017 0.4531 0.7317; 0.5077 0.7483 0.7439", "O": "0.8499 0.8534 0.8685; 0.8814 0.8560 0.6155; 0.8577 0.8674 0.3739; 0.8732 0.8478 0.1290; 0.8399 0.6061 0.7546; 0.9106 0.6061 0.3507; 0.8218 0.5941 0.0622; 0.8514 0.3699 0.8619; 0.9028 0.3858 0.6229; 0.8765 0.3573 0.3758; 0.8860 0.3621 0.1242; 0.9285 0.0964 0.8133; 0.8334 0.1080 0.5794; 0.9347 0.0896 0.3216; 0.8163 0.1056 0.0827; 0.5984 0.8331 0.8507; 0.6467 0.9296 0.6052; 0.6089 0.8912 0.3696; 0.6329 0.8994 0.1129; 0.5921 0.6815 0.6204; 0.6681 0.6499 0.3486; 0.5749 0.6568 0.0787; 0.5992 0.3858 0.8862; 0.6731 0.4034 0.6513; 0.6342 0.3959 0.3823; 0.6360 0.4020 0.1272; 0.6777 0.1496 0.8287; 0.5702 0.1752 0.5749; 0.6858 0.1501 0.3383; 0.5704 0.1558 0.0664; 0.3404 0.8692 0.9036; 0.4093 0.8523 0.6624; 0.3607 0.8552 0.3975; 0.3858 0.8620 0.1425; 0.4435 0.6224 0.8234; 0.3241 0.6098 0.5784; 0.4187 0.6031 0.3126; 0.3142 0.5991 0.0665; 0.3617 0.3619 0.8785; 0.3935 0.3536 0.6279; 0.3614 0.3681 0.3772; 0.3772 0.3669 0.1227; 0.4297 0.0912 0.8304; 0.3220 0.0832 0.5871; 0.4227 0.0878 0.3442; 0.3235 0.0966 0.0871; 0.1066 0.8778 0.8686; 0.1335 0.8825 0.6299; 0.1109 0.8894 0.3790; 0.1340 0.8855 0.1357; 0.1097 0.6296 0.8671; 0.0632 0.6425 0.5958; 0.1580 0.6389 0.3524; 0.0634 0.6467 0.1093; 0.1002 0.3752 0.8752; 0.1446 0.3810 0.6108; 0.1230 0.3844 0.3617; 0.1345 0.4001 0.1184; 0.1802 0.1482 0.8298; 0.0805 0.1498 0.5721; 0.1815 0.1527 0.3281; 0.0776 0.1654 0.0801"}}, "notes_on_the_results": {"doubts": ["In r²SCAN+rVV10, r²SCAN, PBEsol and HSE06 the polar cell lies 26 to 41% of the way from the pure phase to the tetragonal phase, so its piezoelectric constants can be far from an undistorted one's.", "The methods disagree widely on the polar phase's e33, in C/m²: from -2.37 to -1.41.", "In every method the tetragonal cell has distorted with the cell's own period, and only 51 to 72% of the Hf and Zr that could have eight bonds keep them. That can halve its permittivity.", "In r²SCAN+rVV10 the tetragonal cell would deform if it were wholly free, so its permittivity is only that of a held cell. The other methods weren't tested for that."]}, "run_times": ["one phase's search with PET-MAD, and its r²SCAN+rVV10 relaxations in our DFT code, 6 runs (94 atoms): 773 to 5,425 s each on 8 vCPUs (AMD EPYC, Intel Xeon).", "r²SCAN+rVV10 relaxations and responses to fields and strains, for 3 phases, in our DFT code (94 atoms): 6,160 s on 16 vCPUs (AMD EPYC).", "the phases relaxed again in r²SCAN, in our DFT code, with steps from PET-MAD (94 atoms): 363 s on 8 vCPUs (Intel Xeon).", "r²SCAN relaxations and responses to fields and strains, for 3 phases, in our DFT code (94 atoms): 3,184 s on 16 vCPUs (Intel Xeon).", "the phases relaxed again in PBEsol, in our DFT code, with steps from PET-MAD (94 atoms): 426 s on 8 vCPUs (Intel Xeon).", "PBEsol relaxations and responses to fields and strains, for 3 phases, in our DFT code (94 atoms): 3,256 s on 16 vCPUs (Intel Xeon).", "the phases relaxed again in LDA, in our DFT code, with steps from PET-MAD (94 atoms): 270 s on 8 vCPUs (Intel Xeon).", "LDA relaxations and responses to fields and strains, for 3 phases, in our DFT code (94 atoms): 4,096 s on 16 vCPUs (Intel Xeon).", "HSE06 relaxations and responses to fields and strains, for 3 phases, in our DFT code (94 atoms): 35,502 s on 16 vCPUs (Intel Xeon)."]}